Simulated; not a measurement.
{"step": "C2H2* → 2 CH*", "face": "TiN(100)", "about": "Part of a network of reactions for the thermal atomic layer deposition of TiN on itself. The slab was cut from the crystal at rev-vdW-DF2's lattice (a = 4.230 Å), and is 6.4 Å thick, with its lowest 50% of atoms held and N and Ti outermost. In rev-vdW-DF2 it had the lowest surface energy of 6 endings with the film's own formula, of 6 low-index faces that aren't polar, each in its smallest cell. In rev-vdW-DF2's tests of this slab with Cl, CO and an adatom, a finer k-mesh than the energies' moved an energy of adsorption by up to 0.03 eV (1.4%), a wider cell (where the site was the same) by 0.010 eV (0.5%), and more held layers by 0.12 eV (6.2%), where the percentages are of those energies' mean size. Its low work function can bring the program's warning of density in the vacuum, but 7.5 Å more vacuum moved the energies of NH₃, NH₂ and Br by under 0.001 eV (0.1% of their binding). Vibrations are taken on a rigid slab, so by the reduced mass the stretch of a bond to one of its N, other than H's, can be a quarter or more too low.", "method": "Plane-wave PAW DFT in our DFT code. rev-vdW-DF2 made the structures and vibrations, from starts that learned potentials proposed, and r²SCAN+rVV10, optB88-vdW and RPBE are single points on those structures. optB88-vdW is close kin to rev-vdW-DF2, so their agreement shows little, and RPBE has no dispersion, so it binds large fragments too weakly. A star marks what is adsorbed. Each fragment is alone in its cell on a clean face, where a film that grows is crowded and rough. Energies are electronic, with no zero-point energy unless they say so. The slab is Ti48N48, with its lowest 48 atoms held, in a cell of 1.07 nm² by 22.5 Å, with a dipole correction. Its k-mesh is 2×2 shifted for structures and 3×3 for energies, which are extrapolated from a Gaussian smearing of 0.2 eV. Each energy had a search for lower electronic states. rev-vdW-DF2's also tested for a magnet, and the other methods have spin only where it found one. Wavenumbers are with the slab held still, so by the reduced mass the stretch of a bond to one of its atoms is too low, by up to about half where that atom is much the lighter. Reactants and products are each at their lowest found, and apart, from runs that aren't among those timed here. Free molecules and solids were relaxed in rev-vdW-DF2 too, in cells and meshes of their own, and each method has one cutoff for them and the slab. Atoms count as bonded within 1.22 times the sum of their covalent radii plus 0.1 Å, and hollows of different stacking aren't told apart.", "search": "The learned potential PET-MAD began 18 scans and 40 guesses with the bonds half made, and refined the lowest, which it also tried at 24 other places. Another learned potential climbed from 32 copies of the lowest tops. DFT tried 2 of the lowest paths, and a lower one may exist. Moves between sites and conformers are taken to be faster than the step. One calculator jumped between all these structures, which is the likely cause of any warning on its trajectory's energy.", "known_errors": ["Against 15 barriers of small molecules on Ru, Rh, Ir and NiAl, derived from measurements (three are those of functionals that match molecular beams, one of them RPBE), the mean absolute error was 0.41 eV (46% of the mean size) in rev-vdW-DF2, 0.50 (55%) in r²SCAN+rVV10, 0.35 (39%) in optB88-vdW and 0.16 (18%) in RPBE. On average rev-vdW-DF2 put the 7 from the gas 0.56 eV (77%) too low, the 5 splittings on the surface 0.29 eV (31%) too low and the 3 recombinations 0.28 eV (22%) too high. In rev-vdW-DF2, 29 differences between them of over 0.2 eV (0.87 on average) were 58% off, and 86% had the right sign. So rev-vdW-DF2 missed our pass mark (0.2 eV and 25%, with differences under 50% off and 85% right in sign). RPBE met it. Trends between faces are barely tested. No measured case had a halogen, a precursor or a large ligand, or was on Mo or a silicide.", "A random 162 steps were searched again on PET-MAD alone, about three times as hard and from another seed. In rev-vdW-DF2 its top was over 0.1 eV lower (about 14% of a typical barrier) in 24, and that much higher in 11. Only 10 of the lower ones were converged saddles that lead to the products, and those were at most 0.5 eV lower.", "As a test of the program alone, VASP made r²SCAN+rVV10 single points on the same structures for 1099 steps of smaller fragments without spin. Its barriers differed from our DFT code's by a mean 0.004 eV (0.6% of their mean size), and by at most 0.03."], "outcome": "The top is a saddle that was converged on DFT's forces, with a negative curvature along its mode. DFT relaxations from its two sides gave the structures before and after it. Those could stop at 0.05 eV/Å, so either may be a shelf and no true minimum.", "top_above_the_reactants_eV": {"rev-vdW-DF2": 1.44, "r²SCAN+rVV10": 1.57, "optB88-vdW": 1.53, "RPBE": 1.67, "range": "0.23 eV, 15% of their mean size (0.13 eV without RPBE)"}, "top_above_the_free_molecule_eV": {"rev-vdW-DF2": 0.74, "r²SCAN+rVV10": 0.7, "optB88-vdW": 0.85, "RPBE": 1.68, "range": "0.98 eV, 99% of their mean size (0.15 eV without RPBE)", "signs": "agree"}, "reaction_energy_eV": {"rev-vdW-DF2": 1.01, "r²SCAN+rVV10": 0.97, "optB88-vdW": 1.06, "RPBE": 1.18, "range": "0.21 eV, 20% of their mean size (0.09 eV without RPBE)", "signs": "agree"}, "rates": {"about": "By transition-state theory, at kT/h over the highest in free energy of the top and the two sides, with no tunnelling, diffusion or count of equivalent paths. Where two fragments meet, a constant is per site, and is to be multiplied by both coverages. The adsorbate's atoms vibrate harmonically on a rigid slab, with imaginary modes and those under 50 cm⁻¹ raised to that, which understates the entropy of what is loosely bound.", "°C": [200, 300, 400], "forward": {"rev-vdW-DF2_zero_point_change_to_the_top_eV": -0.06, "rev-vdW-DF2_prefactor_over_the_top_at_300_°C_per_s": "3.2e+12", "log10_rate_constant_per_s": {"rev-vdW-DF2": [-2.2, 0.4, 2.2], "r²SCAN+rVV10": [-3.6, -0.8, 1.2], "optB88-vdW": [-3.1, -0.4, 1.6], "RPBE": [-4.7, -1.6, 0.5], "range": [2.5, 2.0, 1.7], "range_without_RPBE": [1.4, 1.2, 1.0]}}, "backward": {"rev-vdW-DF2_zero_point_change_to_the_top_eV": 0.01, "rev-vdW-DF2_prefactor_over_the_top_at_300_°C_per_s": "5.7e+12", "log10_rate_constant_per_s": {"rev-vdW-DF2": [8.0, 8.9, 9.5], "r²SCAN+rVV10": [6.3, 7.4, 8.2], "optB88-vdW": [7.7, 8.6, 9.2], "RPBE": [7.5, 8.4, 9.1], "range": [1.7, 1.5, 1.3], "range_without_RPBE": [1.7, 1.5, 1.3]}}, "from_the_gas": {"about": "Of an ideal gas that is trapped at every collision, and then either leaves or takes this step, on 15 sites a nm².", "collisions_per_site_and_s_at_10_Pa": [16000.0, 14000.0, 13000.0], "log10_chance_per_collision": {"rev-vdW-DF2": [-12.1, -10.7, -9.7], "r²SCAN+rVV10": [-11.7, -10.4, -9.4], "optB88-vdW": [-13.3, -11.7, -10.5], "RPBE": [-22.1, -18.9, -16.7], "range": [10.4, 8.5, 7.3], "range_without_RPBE": [1.6, 1.3, 1.1]}}}, "in_rev-vdW-DF2": {"apart": {"C2H2*": "C to 1 N and 1 Ti; C to 1 Ti", "CH*": "C to 1 N and 2 Ti"}, "along_the_path": {"before": {"eV_against_the_top_on_the_structures_mesh": -1.36, "parting_C1–C3_Å": 1.45, "bonded": "C to 1 N and 2 Ti (×2)"}, "top": {"eV_against_the_top_on_the_structures_mesh": 0.0, "parting_C1–C3_Å": 2.31, "bonded": "C to 1 N and 2 Ti (×2)"}, "after": {"eV_against_the_top_on_the_structures_mesh": -0.41, "parting_C1–C3_Å": 3.3, "bonded": "C to 1 N and 2 Ti (×2)"}}, "at_the_top": {"bonds_to_the_slab_Å": {"C1–N(s)": [1.38], "C1–Ti(s)": [2.11, 2.44], "C3–N(s)": [1.38], "C3–Ti(s)": [2.13, 2.44]}, "own_bonds_Å": {"C1–H2": 1.1, "C3–H4": 1.1}, "bader_charge_e": -0.11, "bader_charges_e": {"C1": -0.08, "H2": 0.03, "C3": -0.08, "H4": 0.03}, "work_function_eV": {"clean": 3.17, "with_it": 3.27}, "d_band_centre_of_the_bonded_atoms_when_clean_eV": 0.79, "largest_move_of_a_slab_atom_Å": 0.21, "wavenumbers_cm-1": "313i 189 396 413 589 664 803 840 1042 1057 2952 2954", "structure_Å": "C1 0.00 0.00 1.18; H2 -0.09 -0.61 2.10; C3 -2.22 0.64 1.21; H4 -2.40 1.21 2.14; Ti(s) -0.39 1.68 -0.03; Ti(s) 2.08 -0.06 -0.10; N(s) -0.08 -0.60 -0.06; Ti(s) -2.26 -1.07 -0.06; N(s) -2.53 1.19 -0.02"}}, "notes": ["No barrier was sought between the gas and its adsorbed state."], "run_times": ["a search for a fragment's poses with the learned potential PET-MAD (100 atoms): 135 s on 16 vCPUs (AMD EPYC).", "a search for a step's saddles with the learned potential PET-MAD (100 atoms): 1,173 s on 16 vCPUs (Intel Xeon).", "rev-vdW-DF2 search for a saddle and its ends in our DFT code, with the learned potential PET-MAD choosing the steps (100 atoms): 408 s on 16 vCPUs (AMD EPYC).", "rev-vdW-DF2 relaxation of a slab in our DFT code (96 atoms): 72 s on 16 vCPUs (Intel Xeon).", "rev-vdW-DF2 single point on a slab in our DFT code, with a search for lower electronic states, 3 runs (96 to 100 atoms): 50 to 396 s each on 16 vCPUs (AMD EPYC, Intel Xeon).", "r²SCAN+rVV10 single point on a slab in our DFT code, with a search for lower electronic states, 2 runs (96 to 100 atoms): 131 to 271 s each on 16 vCPUs (AMD EPYC, Intel Xeon).", "optB88-vdW single point on a slab in our DFT code, with a search for lower electronic states, 2 runs (96 to 100 atoms): 105 to 106 s each on 16 vCPUs (Intel Xeon).", "RPBE single point on a slab in our DFT code, with a search for lower electronic states, 2 runs (96 to 100 atoms): 47 to 180 s each on 16 vCPUs (Intel Xeon).", "searches for saddles and their ends with a learned potential, and not DFT (100 atoms): 19 s on one shared H100.", "rev-vdW-DF2 force constants of an adsorbate by finite differences in our DFT code (100 atoms): 547 s on 16 vCPUs (Intel Xeon)."]}